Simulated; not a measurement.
{"formula": "Sr2Rh3Cu", "space_group": "R-3m", "property": "orbital make-up of the electronic states", "method": {"name": "r²SCAN, with Löwdin's projections of the states", "program": "our DFT code", "known_error": "In our tests on 61 crystals, our DFT code and VASP agreed within 0.05 eV on a centre and 1 point on a share nine times in ten, but another choice of orbitals often changes a share by 10 to 60% of itself, and typically moves a centre by 0.1 eV, or by 0.3 for an early metal's d and 0.7 for a metal's p."}, "notes": ["Our DFT code projects the states on free atoms' orbitals, made orthogonal by Löwdin's method, and our own script averages over energy, so counts and shares are approximate.", "A shell's centre is the mean energy of the middle 80% of its filled states, over all its element's atoms, and its marks are the means around their 10% and 90% points. Its count includes its share of the bonds, so a formally empty shell has one too.", "Energies are from the Fermi level, and states are counted down to −12 eV. A shell may have gaps between its marks, so its centre is a mean and needn't be a level. Weight in a distant band can pull a mark far out, and the centre too.", "Densities of states are of both spins, and are converged to about 5%, except beside narrow peaks and in dips. Those at the Fermi level are averaged over about 0.1 eV, so beside a steep edge they take in its tail.", "The rest of the states lies in shells that aren't named, such as most elements' outer s, or in no orbital, as between the atoms. Most metals' empty p shells aren't projected on, so their neighbours' counts and shares take in part of that weight.", "The empty d shell of Sr is projected on for the shares, and not for the counts.", "The d shell of Sr is wide enough to take in part of the neighbours' states, so its weight at the Fermi level can be too high.", "The remaining notes are on the crystal's structure and ground state.", "r²SCAN can give a metal moments that are too large, or that the real one lacks, and can choose the wrong order."], "caution": "The crystal's structure or ground state is in some doubt; see the notes after the results.", "structure": {"cell": {"a": 5.448, "c": 13.152}, "sites": [["Sr", "6c", 0, 0, 0.3768], ["Rh", "9d", 0.5, 0, 0.5], ["Cu", "3a", 0, 0, 0]], "relaxed_in": "r²SCAN", "starting_structure": "a calculated one from the Alexandria database"}, "values": {"filled_shells": {"Rh 4d": {"electrons_per_atom": 8.6, "centre_eV": -2.07, "lower_mark_eV": -3.7, "upper_mark_eV": -0.7}, "Cu 3d": {"electrons_per_atom": 9.8, "centre_eV": -2.86, "lower_mark_eV": -3.6, "upper_mark_eV": -1.6}}, "states_at_the_fermi_level_per_eV_per_atom": 0.6, "mean_states_per_eV_per_atom_in_ranges_from_the_fermi_level": {"−1.5 to 0 eV": 1.22, "−0.3 to 0 eV": 0.51, "0 to 0.3 eV": 0.67, "0 to 1.5 eV": 0.48}, "shares_at_the_fermi_level_percent": {"Rh 4d": 82, "Sr 4d": 7, "Cu 3d": 3, "the rest": 8}, "states_at_the_fermi_level_per_eV_per_atom_of_its_element": {"Sr 4d": 0.12, "Rh 4d": 0.98, "Cu 3d": 0.12}}, "ground_state": {"method": "r²SCAN", "program": "our DFT code", "energy_above_hull_meV_per_atom": 0, "magnetic_order": "antiferromagnetic", "kind_of_order_is_decided_in_this_method": false}, "notes_on_the_results": {"notes": ["Within 1.5 eV of the Fermi level the density of states, per eV and atom and averaged over about 0.1 eV, is highest (1.78) at −1.35 eV. Within 1.5 eV of the Fermi level it is lowest (0.26) at +1.25 eV.", "The remaining notes are on the crystal's structure and ground state.", "The magnetic order is undecided, since the lowest states are too close to rank with confidence.", "The ground state leaves out spin–orbit coupling, which is strong on Rh, and can change or remove the moments, and with them the order and any gap."]}, "run_times": {"this_property": ["Our DFT code, r²SCAN single point with density of states, 2 runs (12 atoms, 8×8×8 k-mesh, 14×14×14 k-mesh for the density of states, spin-polarised): 65 to 68 s each on 16 vCPUs (AMD EPYC).", "Of these, the runs added for the analysis of the shells (methods run: r²SCAN) used 17 vCPU-minutes.", "Of these, the runs added for the analysis of the Fermi level (methods run: r²SCAN) used 18 vCPU-minutes.", "A calculation may also rest on runs that weren't added for it."]}}